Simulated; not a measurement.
{"formula": "In6S7", "space_group": "P2_1/m", "property": "refractive index and optical absorption", "method": {"name": "r²SCAN by independent particles, moved to HSE06's gap, without excitons, local fields, phonons or spin–orbit coupling", "program": "dft", "known_error": "In our tests on 54 crystals with direct gaps over 1.2 eV, it missed the refractive index measured below the gap by 3% on average, while Abbe numbers were about a quarter too high, and absorption near the edge was often only half the measured."}, "notes": ["Coordinates of k are in the reciprocal axes of the conventional cell."], "caution": "Some of these results are doubtful; see the notes after them.", "structure": {"cell": {"a": 9.168, "b": 3.906, "c": 17.39, "beta": 101.98}, "sites": [["In", "2e", 0.0239, 0.25, 0.1035], ["In", "2e", 0.0711, 0.25, 0.6238], ["In", "2e", 0.327, 0.25, 0.9689], ["In", "2e", 0.4719, 0.25, 0.7768], ["In", "2e", 0.6442, 0.25, 0.4531], ["In", "2e", 0.8172, 0.25, 0.6875], ["S", "2e", 0.1163, 0.25, 0.8485], ["S", "2e", 0.1671, 0.25, 0.4971], ["S", "2e", 0.2381, 0.25, 0.2286], ["S", "2e", 0.537, 0.25, 0.0894], ["S", "2e", 0.5583, 0.25, 0.5898], ["S", "2e", 0.7511, 0.25, 0.324], ["S", "2e", 0.8313, 0.25, 0.9675]], "relaxed_in": "r²SCAN", "starting_structure": "a measured one from the Crystallography Open Database"}, "values": {"refractive_index_at_long_wavelengths": 2.9, "electronic_permittivity": 8.4, "refractive_index_at_589_nm": 3.29, "refractive_index_at_589_nm_by_polarisation": {"at 39° from a": 3.19, "along b": 3.27, "at 27° from c": 3.42}, "birefringence_at_long_wavelengths": 0.076, "birefringence_at_589_nm": 0.233, "abbe_number": null, "onset_of_direct_absorption_at_1_per_μm_eV": 1.19, "onset_above_band_gap_eV": 0.39, "onset_of_direct_absorption_at_10_per_μm_eV": 2.48, "direct_absorption_at_589_nm_per_μm": 3.4, "efficiency_of_an_ideal_solar_cell_0.5_μm_thick_by_direct_absorption_percent": 18.2}, "ground_state": {"method": "r²SCAN", "program": "dft", "energy_above_hull_meV_per_atom": 23, "magnetic_order": "none"}, "notes_on_the_results": {"notes": ["Every transition is moved up by 0.34 eV, which makes the least direct gap 0.81 eV, as in HSE06. That is also its band gap.", "The transition across r²SCAN's least direct gap, at the zone-boundary point k = (0, 0, 0.5), is forbidden or nearly so: its Kane energy 2|p|²/m is under 0.01 eV. The first transition at that point whose mean Kane energy is 1 eV or more lies 1.81 eV higher.", "Direct absorption that is under 1 per μm, but can still matter in a thick piece, begins at the least direct gap of 0.81 eV.", "Some polarisation reaches 1 per μm at 1.10 eV, and at 1.72 eV all of them do, a spread of 0.62 eV. The first polarisation lies at 44° from a and the last along b, 90° apart.", "Up to 8 eV, the mean ε₂, smoothed, has a peak of 12 at 4.7 eV.", "Light of 589 nm lies above the direct gap, so the index there is the real part of a complex one, which we haven't tested and which can change fast with the wavelength. The mean index rises by 0.3194 from 656 to 486 nm, for an Abbe number of 7.2, which doesn't count, since the crystal absorbs at or near those wavelengths.", "Sunlight (AM1.5G) offers 54.1 mA/cm² above the band gap of 0.81 eV, of which a film 500 nm thick on a mirror, with no reflection at its front, absorbs 38.5. With only the radiative loss of a perfect absorber with that gap, a film's efficiency would be 18.2%.", "The onsets share the error of HSE06's gap. In our tests on 27 semiconductors to which it gave under 1 eV, HSE06 missed the measured gap by 0.2 eV on average.", "The remaining notes are on the crystal's structure and ground state.", "In r²SCAN, a gap as narrow as this crystal's is often half the real one, or less."]}, "run_times": {"this_property": ["HSE06 single point with band energies (26 atoms, 30 k-points, bands at 2 k-points): 45 s on 32 vCPUs (AMD EPYC).", "r²SCAN single point with independent-particle optics, 2 runs (26 atoms, 60 k-points): 19 s (1 k-point for the optics, 33 empty bands) and 9.9 min (113 empty bands) on 16 vCPUs (AMD EPYC).", "Together these used 3.1 vCPU-hours."]}}